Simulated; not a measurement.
{"formula": "LaCuNb2O7Br", "space_group": "P4/mmm", "property": "refractive index and optical absorption", "method": {"name": "r²SCAN by independent particles, moved to HSE06's gap, without excitons, local fields, phonons or spin–orbit coupling", "program": "dft", "known_error": "We have no test on magnets, and in our tests on 54 other crystals with direct gaps over 1.2 eV, it missed the refractive index measured below the gap by 3% on average."}, "notes": ["The onsets share the error of HSE06's gap. In our tests on nine magnetic oxides of copper, HSE06's gap was always wider than the measured one, by 1.4 eV on average.", "The remaining notes are on the crystal's structure and ground state.", "A real form can lie above another if it is made at high pressure or temperature. DFT can also misrank two forms, as r²SCAN puts rutile above anatase, and hcp Co above bcc.", "r²SCAN can choose the wrong magnetic order, or give one to a crystal that really has none."], "caution": "Some of these results are doubtful; see the notes after them.", "structure": {"cell": {"a": 3.894, "c": 11.702}, "sites": [["La", "1a", 0, 0, 0], ["Cu", "1d", 0.5, 0.5, 0.5], ["Nb", "2h", 0.5, 0.5, 0.1917], ["O", "1c", 0.5, 0.5, 0], ["O", "2h", 0.5, 0.5, 0.3435], ["O", "4i", 0, 0.5, 0.1554], ["Br", "1b", 0, 0, 0.5]], "relaxed_in": "r²SCAN", "starting_structure": "a calculated one from the Materials Project"}, "values": {"refractive_index_at_long_wavelengths": 2.32, "electronic_permittivity": 5.41, "refractive_index_at_589_nm": 2.67, "refractive_index_at_589_nm_by_polarisation": {"across c": 2.8, "along c": 2.4}, "birefringence_at_long_wavelengths": 0.113, "birefringence_at_589_nm": 0.398, "abbe_number": null, "onset_of_direct_absorption_at_1_per_μm_eV": 1.88, "onset_above_band_gap_eV": 0.06, "onset_of_direct_absorption_at_10_per_μm_eV": 2.38, "direct_absorption_at_589_nm_per_μm": 6.2, "efficiency_of_an_ideal_solar_cell_0.5_μm_thick_by_direct_absorption_percent": 24.2}, "ground_state": {"method": "r²SCAN", "program": "dft", "energy_above_hull_meV_per_atom": 37, "magnetic_order": "antiferromagnetic"}, "notes_on_the_results": {"notes": ["Every transition is moved up by 1.35 eV, which makes the least direct gap 1.82 eV, as in HSE06. That is also its band gap.", "The transition across r²SCAN's least direct gap is forbidden or nearly so: its Kane energy 2|p|²/m is under 0.01 eV. The first transition at that point whose mean Kane energy is 1 eV or more lies 2.17 eV higher.", "Some polarisation reaches 1 per μm at 1.86 eV, and at 2.36 eV all of them do, a spread of 0.50 eV. By axis, it is first reached at 1.86 eV across c and 2.36 eV along c.", "Up to 9 eV, the mean ε₂, smoothed, has 6 peaks, of which the lowest in energy and the most prominent are 3.1 at 2.4 eV, 4.8 at 2.8 eV, 6.4 at 6.8 eV and 5.0 at 8.6 eV.", "Light of 589 nm lies above the direct gap, so the index there is the real part of a complex one, which we haven't tested and which can change fast with the wavelength. The mean index doesn't rise from 656 nm to 486, where it is 2.70 and 2.08, so it has no Abbe number.", "Sunlight (AM1.5G) offers 19.2 mA/cm² above the band gap of 1.82 eV, of which a film 500 nm thick on a mirror, with no reflection at its front, absorbs 17.4. With only the radiative loss of a perfect absorber with that gap, a film's efficiency would be 24.2%. That is as uncertain as the absorption near the edge.", "The shift exceeds the gap that it corrects, so the strength of the absorption near the edge is uncertain. Where that absorption is strong, the index is uncertain too, even at long wavelengths. In a magnet one shift for all transitions is crude, and those within an ion's own shell, which colour many such crystals, are missing. r²SCAN misplaces the f levels of La, so the transitions from or to them are unreliable.", "The order of its spins splits polarisations that the given structure makes alike, so the spread of the onsets is unsure, and the birefringence may owe something to that order.", "The remaining notes are on the crystal's structure and ground state.", "Another structure of this formula, one from the Materials Project in space group Pbam, lies 10 meV per atom below the crystal.", "Without a U, the gap in r²SCAN of a compound with moments on an open d shell can be several times too narrow."]}, "run_times": {"this_property": ["HSE06 single point with band energies (24 atoms, 18 k-points, bands at 8 k-points, spin-polarised): 55 s on 16 vCPUs (AMD EPYC).", "r²SCAN single point with independent-particle optics, 2 runs (24 atoms, 400 k-points, spin-polarised): 62 s (1 k-point for the optics, 72 empty bands) and 37 min (119 empty bands) on 16 vCPUs (AMD EPYC).", "Together these used 10 vCPU-hours."]}}